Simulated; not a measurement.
{"formula": "C9H18ClNO2", "space_group": "P2_1", "property": "effective masses", "method": {"name": "r²SCAN+rVV10 without spin–orbit coupling or phonons, as the bare bands' conductivity masses, averaged over each edge's carriers at 300 K", "program": "The DFT code and BoltzTraP2 26.3.1"}, "notes": ["A carrier's mass is the harmonic mean over directions.", "The distance to the next band is the least at one k-point, among the states within 0.1 eV of the edge.", "A density-of-states mass gives the effective density of states at 300 K, and can lie under the conductivity mass where a band isn't parabolic.", "Values are capped at 50 mₑ. A heavier mass is only rough, and the interpolation's noise can make it far too light.", "Coordinates of k are in the reciprocal axes of the conventional cell.", "The remaining notes are on the crystal's structure and ground state.", "In a crystal of molecules, the gap in r²SCAN+rVV10 was typically 35 to 45% narrower than by G₀W₀ in our tests."], "caution": "Some of these results are doubtful; see the notes after them.", "values": {"electron_mass_mₑ": 14, "electron_masses_by_direction_mₑ": {"along b": 6.2, "at 2° from c": 22, "at 2° from the normal to the bc plane": "over 50"}, "electron_density_of_states_mass_mₑ": 11, "effective_density_of_conduction_states_at_300_K_per_cm3": 9.6e+20, "conduction_bottom_at": "near k = (0.27, 0, −0.51)", "distance_to_the_next_conduction_band_eV": 0.0, "hole_mass_mₑ": 23, "hole_masses_by_direction_mₑ": {"along b": 15, "at 2° from a": 17, "at 2° from the normal to the ab plane": "over 50"}, "hole_density_of_states_mass_mₑ": 18, "effective_density_of_valence_states_at_300_K_per_cm3": 1.9e+21, "valence_top_at": "zone-boundary point k = (0.5, 0, 0)", "distance_to_the_next_valence_band_eV": 0.0}, "structure": {"cell": {"a": 5.361, "b": 8.876, "c": 11.067, "beta": 102.89}, "sites": [["C", "2a", 0.036, 0, 0.0618], ["C", "2a", 0.0438, 0.9453, 0.9324], ["C", "2a", 0.1103, 0.0725, 0.8527], ["C", "2a", 0.1228, 0.0292, 0.7165], ["C", "2a", 0.1263, 0.8611, 0.6987], ["C", "2a", 0.3561, 0.1153, 0.6912], ["C", "2a", 0.3682, 0.1491, 0.905], ["C", "2a", 0.3774, 0.6446, 0.7006], ["C", "2a", 0.4219, 0.2331, 0.7936], ["H", "2a", 0.0265, 0.4119, 0.8829], ["H", "2a", 0.0383, 0.659, 0.1556], ["H", "2a", 0.0517, 0.5686, 0.3465], ["H", "2a", 0.0937, 0.5958, 0.9421], ["H", "2a", 0.1401, 0.3955, 0.1135], ["H", "2a", 0.1405, 0.254, 0.5551], ["H", "2a", 0.1865, 0.8552, 0.9392], ["H", "2a", 0.2241, 0.0369, 0.1126], ["H", "2a", 0.2598, 0.1013, 0.498], ["H", "2a", 0.2887, 0.3276, 0.77], ["H", "2a", 0.296, 0.5803, 0.7664], ["H", "2a", 0.2696, 0.6192, 0.6071], ["H", "2a", 0.3633, 0.2228, 0.9835], ["H", "2a", 0.4536, 0.2485, 0.5536], ["H", "2a", 0.3846, 0.777, 0.1952], ["H", "2a", 0.4207, 0.1208, 0.2902], ["H", "2a", 0.5155, 0.0377, 0.6947], ["H", "2a", 0.5149, 0.063, 0.9368], ["O", "2a", 0.0665, 0.2858, 0.3309], ["O", "2a", 0.362, 0.8033, 0.7246], ["N", "2a", 0.299, 0.1841, 0.5657], ["Cl", "2a", 0.195, 0.8761, 0.4148]], "relaxed_in": "r²SCAN+rVV10", "starting_structure": "a measured one from the Crystallography Open Database"}, "ground_state": {"method": "r²SCAN+rVV10", "program": "dft", "energy_above_hull_meV_per_atom": 107, "magnetic_order": "none"}, "notes_on_the_results": {"notes": ["Electrons, whose edge lies at a point near k = (0.27, 0, −0.51): 6.22 mₑ along b, 21.5 at 2° from c and 110 at 2° from the normal to the bc plane, with a harmonic mean of 13.9. Their density-of-states mass, with all bands and valleys, is 11.3 mₑ. At the edge's own wavevector, the next band lies 0.16 eV higher. Among the states within 0.1 eV of the edge, that vertical distance falls to zero.", "Holes, whose edge lies at the zone-boundary point k = (0.5, 0, 0): 14.7 mₑ along b, 16.9 at 2° from a and 250 at 2° from the normal to the ab plane, with a harmonic mean of 22.9. Their density-of-states mass, with all bands and valleys, is 17.8 mₑ. At the edge's own wavevector, the next band lies 0.05 eV lower. Among the states within 0.1 eV of the edge, that vertical distance falls to zero.", "HSE06 puts the valence top at zone-boundary point k = (0.5, 0, −0.5), so the holes' masses may differ from these.", "The remaining notes are on the crystal's structure and ground state.", "Its volume ends 5% smaller than in the measured structure from which it began. The calculation leaves out thermal and zero-point expansion."], "on_the_method": {"known_error": "We have no test on crystals of molecules or on bands as narrow as its electrons' and holes', whose masses depend strongly on the functional, and whose real carriers often hop as small polarons."}}, "run_times": {"this_property": ["r²SCAN+rVV10 single point with band energies, 5 runs (62 atoms, 20 k-points): from 5 s (bands at 2 k-points) to 77 s (bands at 320 k-points) on 16 vCPUs, summing to 3.8 min.", "BoltzTraP2, band interpolation and Boltzmann transport (62 atoms, 10 bands, 219 irreducible k-points): 3 s on 4 vCPUs (Intel Xeon).", "Together these used 60 vCPU-minutes."]}}